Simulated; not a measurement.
{"formula": "La2TiIr3P4", "space_group": "P-4m2", "property": "orbital make-up of the electronic states", "method": {"name": "r²SCAN, with Löwdin's projections of the states", "program": "our DFT code", "known_error": "In our tests on 61 crystals, our DFT code and VASP agreed within 0.05 eV on a centre and 1 point on a share nine times in ten, but another choice of orbitals often changes a share by 10 to 60% of itself, and typically moves a centre by 0.1 eV, or by 0.3 for an early metal's d and 0.7 for a metal's p."}, "notes": ["Our DFT code projects the states on free atoms' orbitals, made orthogonal by Löwdin's method, and our own script averages over energy, so counts and shares are approximate.", "A shell's centre is the mean energy of the middle 80% of its filled states, over all its element's atoms, and its marks are the means around their 10% and 90% points. Its count includes its share of the bonds, so a formally empty shell has one too.", "Energies are from the Fermi level, and states are counted down to −12 eV, or −17 for La 5d, Ti 3d and P 3p. A shell may have gaps between its marks, so its centre is a mean and needn't be a level. Weight in a distant band can pull a mark far out, and the centre too.", "Densities of states are of both spins, and are converged to about 5%, except beside narrow peaks and in dips. Those at the Fermi level are averaged over about 0.1 eV, so beside a steep edge they take in its tail.", "The rest of the states lies in shells that aren't named, such as most elements' outer s, or in no orbital, as between the atoms. Most metals' empty p shells aren't projected on, so their neighbours' counts and shares take in part of that weight.", "The d shell of La is wide enough to take in part of the neighbours' states, so its weight in the filled states and at the Fermi level can be too high.", "The f shell of La is empty in the free atom, so its count is mixed in from other states, and its weight in the filled states and at the Fermi level depends much on the projection.", "These states are calculated without spin–orbit coupling, which would split Ir 5d."], "structure": {"cell": {"a": 4.23, "c": 9.807}, "sites": [["La", "2g", 0, 0.5, 0.2658], ["Ti", "1a", 0, 0, 0], ["Ir", "1b", 0.5, 0.5, 0], ["Ir", "2g", 0, 0.5, 0.6067], ["P", "1c", 0.5, 0.5, 0.5], ["P", "1d", 0, 0, 0.5], ["P", "2g", 0, 0.5, 0.8623]], "relaxed_in": "r²SCAN", "starting_structure": "a calculated one from the Alexandria database"}, "values": {"filled_shells": {"La 5d": {"electrons_per_atom": 2.3, "centre_eV": -3.25, "lower_mark_eV": null, "upper_mark_eV": -0.6}, "La 4f": {"electrons_per_atom": 0.2, "centre_eV": -2.08, "lower_mark_eV": -5.9, "upper_mark_eV": -0.4}, "Ti 3d": {"electrons_per_atom": 2.9, "centre_eV": -2.14, "lower_mark_eV": -6.2, "upper_mark_eV": -0.4}, "Ir 5d": {"electrons_per_atom": 8.0, "centre_eV": -3.42, "lower_mark_eV": -6.2, "upper_mark_eV": -1.3}, "P 3p": {"electrons_per_atom": 3.5, "centre_eV": -4.67, "lower_mark_eV": -7.1, "upper_mark_eV": -1.4}}, "states_at_the_fermi_level_per_eV_per_atom": 0.25, "mean_states_per_eV_per_atom_in_ranges_from_the_fermi_level": {"−1.5 to 0 eV": 0.54, "−0.3 to 0 eV": 0.28, "0 to 0.3 eV": 0.51, "0 to 1.5 eV": 0.48}, "shares_at_the_fermi_level_percent": {"Ir 5d": 28, "Ti 3d": 26, "P 3p": 18, "La 5d": 17, "La 4f": 4, "the rest": 8}, "states_at_the_fermi_level_per_eV_per_atom_of_its_element": {"La 5d": 0.21, "La 4f": 0.045, "Ti 3d": 0.63, "Ir 5d": 0.23, "P 3p": 0.11}}, "ground_state": {"method": "r²SCAN", "program": "our DFT code", "energy_above_hull_meV_per_atom": 68, "magnetic_order": "none"}, "notes_on_the_results": {"notes": ["Part of La 5d lies far down, among the s bands, which pull its lower mark down to −9.6 eV, so that isn't given as a value.", "Within 1.5 eV of the Fermi level the density of states, per eV and atom and averaged over about 0.1 eV, is highest (1.16) at +0.75 eV. It stays above half of that from +0.63 to +0.93 eV. Within 1.5 eV of the Fermi level it is lowest (0.14) at +1.45 eV."]}, "run_times": {"this_property": ["Our DFT code, r²SCAN single point with density of states (10 atoms, 324 k-points, 1,792-point k-mesh for the density of states): 23 s on 16 vCPUs (AMD EPYC)."]}}